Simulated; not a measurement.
{"formula": "NaCuF3", "space_group": "P2_1/c", "property": "dielectric response", "method": {"name": "r²SCAN finite displacements for the vibrations and the Born charges, by forces and Berry phases, and HSE06 perturbation theory for the electronic permittivity, at 0 K, in its magnetic order", "program": "dft", "known_error": "In our tests of this method on magnetic insulators in which HSE06 gave a value, most of them with a U, the electronic permittivity was typically 5% from the measured one (12 crystals, whose mean errors reached 10%), and the static one typically 7% (15, many measured at room temperature, whose mean errors reached 21%)."}, "notes": ["Perturbation theory here doesn't take r²SCAN with spin, so the electronic permittivity is HSE06's, on the same structure.", "The indices and the reflectance, at normal incidence, hold well below the gap and above the vibrations, and the polarisability is by Clausius and Mossotti's relation. A single permittivity is a mean over directions, and the single index and the reflectance follow from the mean electronic permittivity. The principal indices are listed lowest first, and the birefringence is their spread.", "Tensors have x along a and y in the plane of a and b, and a Born tensor is that of the atom at its site's listed position, with a row for each direction of the field. An element's sites are numbered in the structure's order.", "The listed frequencies are harmonic, at Γ and transverse, with each degenerate set given once. Stability away from Γ wasn't calculated.", "The remaining notes are on the crystal's structure and ground state.", "r²SCAN can choose the wrong magnetic order, or give one to a crystal that really has none."], "caution": "Some of these results are doubtful; see the notes after them.", "values": {"static_permittivity": 6.28, "electronic_permittivity": 2.22, "ionic_permittivity": 4.06, "refractive_index": 1.49, "principal_refractive_indices": [1.474, 1.495, 1.503], "birefringence": 0.029, "reflectance_below_the_gap": 0.039, "electronic_polarisability_Å3_per_formula_unit": 4.02, "static_permittivity_tensor": [[5.61, 0, -0.1], [0, 5.77, 0], [-0.1, 0, 7.47]], "electronic_permittivity_tensor": [[2.22, 0, -0.04], [0, 2.24, 0], [-0.04, 0, 2.21]], "born_charges_e": [{"site": "Na", "mean": 1.08, "tensor": [[1.07, 0.02, -0.03], [0.04, 1.08, 0], [-0.02, 0.05, 1.11]]}, {"site": "Cu1", "mean": 2.03, "tensor": [[2.1, 0.18, -0.36], [-0.16, 2.23, 0.05], [-0.19, 0, 1.75]]}, {"site": "Cu2", "mean": 2.12, "tensor": [[2.07, 0.03, 0.05], [-0.07, 2.05, -0.05], [-0.4, -0.18, 2.23]]}, {"site": "F1", "mean": -1.05, "tensor": [[-1.11, 0.5, 0.05], [0.43, -1.32, -0.1], [0, -0.06, -0.73]]}, {"site": "F2", "mean": -1.05, "tensor": [[-1.23, -0.39, 0.1], [-0.48, -1.16, 0.07], [0.03, 0.02, -0.76]]}, {"site": "F3", "mean": -1.05, "tensor": [[-0.81, -0.03, 0.04], [0.01, -0.74, 0.05], [0.29, 0.14, -1.6]]}], "infrared_active_frequencies_cm-1": [77, 86, 116, 122, 130, 142, 151, 157, 160, 161, 175, 180, 188, 200, 216, 224, 226, 238, 243, 250, 264, 274, 276, 290, 298, 308, 323, 463, 463, 471, 473, 505, 517], "permittivity_that_each_adds": [0.01, 0.35, 0.15, 0.14, 0.02, 0.03, 0.0, 0.19, 0.67, 0.0, 0.25, 0.03, 0.02, 0.04, 0.21, 0.46, 0.06, 0.12, 0.01, 0.22, 0.0, 0.02, 0.01, 0.18, 0.17, 0.09, 0.04, 0.21, 0.01, 0.18, 0.0, 0.17, 0.0], "other_optical_frequencies_cm-1": [99, 111, 113, 121, 136, 145, 159, 165, 180, 186, 209, 212, 226, 232, 249, 252, 280, 291, 300, 314, 390, 448, 478, 493], "highest_polar_longitudinal_frequency_cm-1": 585}, "structure": {"cell": {"a": 5.319, "b": 5.525, "c": 9.337, "beta": 121.98}, "sites": [["Na", "4e", 0.2164, 0.0626, 0.7388], ["Cu", "2a", 0, 0, 0], ["Cu", "2d", 0.5, 0, 0.5], ["F", "4e", 0.1378, 0.2098, 0.4502], ["F", "4e", 0.2183, 0.6898, 0.4321], ["F", "4e", 0.3873, 0.0421, 0.2755]], "relaxed_in": "r²SCAN", "starting_structure": "a calculated one from the Materials Project"}, "ground_state": {"method": "r²SCAN", "program": "dft", "energy_above_hull_meV_per_atom": 0, "magnetic_order": "antiferromagnetic"}, "notes_on_the_results": {"notes": ["Of the 4.06 that the ions add to the mean permittivity, 0.67 comes from the vibration at 160 cm⁻¹ (kinetic energy 62% Cu, 21% F and 17% Na), 0.46 from that at 224 cm⁻¹ (61% F and 30% Cu) and 0.35 from that at 86 cm⁻¹ (49% Cu and 45% F). The polar vibrations' mean frequency, weighted by what each adds and taken over inverse squares, is 168 cm⁻¹.", "The lowest optical vibration's kinetic energy is 47% Cu, 40% F and 14% Na, and the highest one's 64% F and 36% Cu.", "Where the gap without exact exchange is narrow or closed, as it is here, HSE06's electronic permittivity can be far off.", "The structure's symmetry forbids piezoelectricity.", "For comparison, the crystal was relaxed again and calculated wholly in PBEsol, with a U of 7 eV on Cu. Its volume there is 1.1% larger. Its gap on the k-mesh is then 2.75 eV. That gives a mean electronic permittivity of 2.50 and a static one of 7.33, with the lowest vibration at 76 cm⁻¹. That relaxation, and any run in PBEsol with phonons or Berry phases, count in this record's times, but not in its values.", "The remaining notes are on the crystal's structure and ground state.", "Without a U, the gap in r²SCAN of a compound with moments on an open d shell can be several times too narrow."]}, "run_times": {"this_property": ["r²SCAN finite-difference Γ-point phonons with their ground state (20 atoms, 96 k-points, spin-polarised): 7.2 min on 16 vCPUs (AMD EPYC).", "r²SCAN single point with Berry-phase polarisation, 31 runs (20 atoms, 245 k-points, spin-polarised): 22 s to 2.0 min each on 16 vCPUs, summing to 32 min.", "HSE06 single point (20 atoms, 36 k-points, spin-polarised): 39 s on 16 vCPUs (AMD EPYC).", "HSE06 DFPT permittivity and Born charges with their ground state (20 atoms, 36 k-points, further k-points of its own for the field's response, spin-polarised): 19 min on 32 vCPUs (Intel Xeon).", "PBEsol+U single point, 4 runs (20 atoms, spin-polarised): from 13 s (24 k-points, light settings) to 22 s (40 k-points) on 4 vCPUs (AMD EPYC), summing to 70 s.", "PBEsol+U single point (20 atoms, 168 k-points, spin-polarised): 25 s on 16 vCPUs (AMD EPYC).", "PBEsol+U search for the lowest filling of the orbitals, 2 runs (20 atoms, 12 k-points, spin-polarised, light settings): 10 to 19 s each on 4 vCPUs (AMD EPYC).", "PBEsol+U relaxation (20 atoms, 40 k-points, spin-polarised, 7 steps): 17 s on 16 vCPUs (AMD EPYC).", "PBEsol+U single point with band energies, 2 runs (20 atoms, 168 k-points, spin-polarised): 25 s (bands at 15 k-points) and 45 s (bands at 152 k-points) on 16 vCPUs (AMD EPYC).", "PBEsol+U DFPT Γ-point phonons, permittivity and Born charges with their ground state (20 atoms, 75 k-points, further k-points of its own for the field's response, spin-polarised): 5.4 min on 16 vCPUs (Intel Xeon).", "Together these used 22 vCPU-hours."]}}